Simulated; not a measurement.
{"formula": "ZnSeO3", "space_group": "Pnma", "property": "point defect", "of": {"defect": "interstitial H"}, "method": {"name": "r²SCAN supercell at one k-point, searched from several starting structures in PBEsol, corrected for its size, and set against HSE06's band edges", "program": "VASP 6.6.1, with our DFT code for the band edges and the permittivity, and pydefect 0.10.1 for the correction"}, "notes": ["Charges from +1 to −1 were calculated, in a supercell of 80 atoms whose images lie 10.1 Å apart. There, at one mean-value k-point, away from Γ, VASP relaxed twelve defect structures with PBEsol, and then, with r²SCAN, the best at each charge that the defect held. A relaxation stops, often at its first step in the second functional, once it is predicted to gain under 4 meV more in the first or 8 meV in the second, and that gain is counted. One that runs out of steps may have up to 50 meV left. The size correction (after Kumagai and Oba) uses a static permittivity of 10 to 21 by axis.", "The remaining notes are on the crystal's structure and ground state.", "A real form can lie above another if it is made at high pressure or temperature. DFT can also misrank two forms, as r²SCAN puts rutile above anatase, and hcp Co above bcc.", "The gap in r²SCAN is typically 20 to 30% too narrow, by our tests."], "caution": "Some of these results are doubtful; see the notes after them.", "values": {"host_band_gap_eV": 5.18, "stable_charges": [1, 0, -1], "transition_levels": [{"charges": "+1/0", "above_valence_band_eV": 3.06, "below_conduction_band_eV": 2.12}, {"charges": "0/-1", "above_valence_band_eV": 3.06, "below_conduction_band_eV": 2.12}], "formation_energy_with_fermi_level_at_valence_band_top_eV": {"+1": -0.81, "0": 2.25, "-1": 5.3}, "formation_energy_with_fermi_level_in_mid_gap_eV": 1.78, "growth_for_these_energies": {"favours_the_defect": "most", "chemical_potentials_from_elements_at_0_K_eV": {"H": -1.05}, "in_equilibrium_with": ["elemental Se", "solid ZnO from the Materials Project", "solid ZnSeO₃·H₂O from the Materials Project"]}, "unpaired_electrons": {"+1": 0, "0": 1, "-1": 0}, "capture_of_a_carrier": {"charge_before": 0, "captures": "hole", "zero_phonon_line_eV": 3.06, "relaxation_energy_eV": 1.44, "mean_phonon_energy_meV": 50, "huang_rhys_factor": 28.9, "classical_barrier_to_nonradiative_capture_eV": 0.45, "emission_peak_if_radiative_eV": 1.62, "emission_width_at_300_K_eV": 0.73}}, "structure": {"cell": {"a": 5.929, "b": 7.661, "c": 5.046}, "sites": [["Zn", "4a", 0, 0, 0], ["Se", "4c", 0.0271, 0.25, 0.484], ["O", "4c", 0.0743, 0.25, 0.8203], ["O", "8d", 0.1878, 0.0777, 0.3679]], "relaxed_in": "r²SCAN", "starting_structure": "a calculated one from the Materials Project"}, "ground_state": {"method": "r²SCAN", "program": "our DFT code", "energy_above_hull_meV_per_atom": 44, "magnetic_order": "none"}, "notes_on_the_results": {"notes": ["Aligned by the mean electrostatic potential, HSE06's valence-band top lies 0.59 eV below r²SCAN's, and its conduction-band bottom 0.41 eV above r²SCAN's, whose gap is 4.18 eV with the supercell's settings. Unless it is said below, a deep level stays put while those edges move, so its depth changes by that edge's shift.", "At a charge of +1, it has 1 O at 1.00 Å. At a charge of 0, with one unpaired electron and 58% of the atoms' spin on one Se, it has 1 O at 0.97 Å. At a charge of −1, it has 1 O at 1.00 Å.", "From H₂ gas at 1000 K and 1 bar, whatever else that would form, H⁺ costs −1.15 eV with the Fermi level at the valence-band top.", "At a charge of 0 the defect can capture a hole from the valence-band top, which frees 3.06 eV. The atoms then move, by 5.4 amu^½ Å in mass-weighted distance, and give 1.44 eV to phonons, so the emission peaks at 1.62 eV. Of that relaxation, 0.28 eV is the correction for the cell's size, mostly for the ions' polarisation beyond it. The motion and its forces are only those within the cell. By the forces that set off that motion, the phonons' mean energy is 50 meV, and so the Huang–Rhys factor is 29. That makes the band 0.63 eV wide at half its height in the cold, and 0.73 eV at 300 K. The two states' parabolas cross 0.45 eV up, which is the classical barrier to capture without light. Any error in HSE06's gap passes into these energies. Stiff modes rule the phonons' mean energy, so the Huang–Rhys factor is a lower bound. The hole is taken from its band's edge, though by this method it first traps itself in this crystal, by 0.47 eV, which would lower the zero-phonon line by as much. In our tests in GaN, this method's emission peaks were 0.15 to 0.9 eV too low.", "In r²SCAN the lowest state at a charge of −1 came from the proton's own structure, and lies 1.04 eV below the best from the other starting structures. From +1 to that state the H stays bonded to O, and one Se–O bond lengthens from 1.88 to 2.84 Å.", "H is bonded at −1 as it is at +1, so it isn't a hydride there, and the two electrons are on the host.", "H₂ and O₂ are taken as no richer than at 1000 K and 1 bar, and all else is at 0 K. Steam and hydrogen's other gaseous compounds are counted only as solids at 0 K, so in a crystal that hydrogen reduces easily the true formation energy is higher. With the Fermi level less than 0.81 eV above the valence-band top its energy is below zero, so it would form until it had pushed the Fermi level back.", "The charge 0 is stable by only 0.01 eV, which is within this method's error, so it may not be stable at all. Only its likeliest places were calculated, so a lower one may have been missed. Only the nearest neighbours are listed, so longer bonds may be left out. HSE06 often makes so wide a gap too narrow, by a few tenths of an eV or, in the widest, by over 2 eV, so levels may lie further from one edge or both than is given, and one just inside the true gap may be missed. The edges' error also passes into the formation energies of charged states, and of those with a shallow or localised carrier.", "The remaining notes are on the crystal's structure and ground state.", "The crystal lies 44 meV per atom above another structure of this formula, a measured one (COD 9017370) in space group Pbca."], "on_the_method": {"known_error": "This sort of defect wasn't checked systematically, but donors' levels deeper than 0.1 eV were 0.4 eV from measured ones on average, and anion vacancies' 0.6 eV; formation energies were 0.5 eV off for Schottky and Frenkel pairs, nearly all in halides, and a like calculation of neutral oxygen vacancies was 0.8 eV off."}}, "run_times": {"this_property": ["Our DFT code, r²SCAN single point (20 atoms, 54 k-points): 9 s on 4 vCPUs (Intel Xeon 6975P-C).", "Our DFT code, HSE06 single point with band energies (20 atoms, 24 k-points, bands at 3 k-points): 77 s on 16 vCPUs (Intel Xeon).", "Our DFT code, r²SCAN single point with band energies (20 atoms, 96 k-points, bands at 4 k-points): 12 s on 4 vCPUs (Intel Xeon).", "Our DFT code, r²SCAN DFPT Γ-point phonons, permittivity and Born charges with their ground state (20 atoms, 54 k-points, further k-points of its own for the field's response): 56 s on 16 vCPUs (AMD EPYC).", "pydefect, finite-size charge corrections, 15 runs: 2 to 3 s each on 4 vCPUs (AMD EPYC), summing to 35 s.", "Its runs, timed or not, include those on the perfect crystal, and any on an element, but not those behind its hull of competing phases."]}}